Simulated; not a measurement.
{"formula": "Y2Zn2Te", "space_group": "R-3m", "property": "relaxed structure and formation energy", "method": {"name": "r²SCAN", "program": "dft", "known_error": "On compounds other than oxides and halides in our tests, it missed measured formation enthalpies by 0.06 eV per atom and volumes by 1.6% on average. Its competing phases and elements may have used any of our builds. Put on one zero, their energies agreed within 0.13 meV per atom in nine of ten, but about one magnetic run in fifty ended in another state."}, "notes": ["A learned potential took the relaxation's first steps, and DFT finished it. No distortion of lower symmetry was looked for, except any that an order of spins or orbitals brings, so the crystal may be unstable against one.", "The values with spin–orbit coupling rest on a further run, with no atom moved. All the others leave it out.", "The hull is built from a list of measured and predicted phases of these elements, in the same method. Most of those were relaxed by a learned potential and then loosely by DFT, which in a few left the potential's cell as it was.", "In our tests the cohesive energies of 22 transition metals missed by 0.4 eV per atom on average, and a compound carries its elements' errors in proportion.", "The states at the Fermi level are averaged over about 0.1 eV.", "The formation energy is relative to hcp Y (ferromagnetic in r²SCAN, unlike the real metal; the moments lower that metal by about 40 meV per Y atom), hcp Zn and trigonal Te."], "caution": "Some of these results are doubtful; see the notes after them.", "structure": {"cell": {"a": 4.242, "c": 23.32}, "sites": [["Y", "6c", 0, 0, 0.4177], ["Zn", "6c", 0, 0, 0.1698], ["Te", "3a", 0, 0, 0]], "relaxed_in": "r²SCAN", "before_relaxation": {"source": "a calculated one from the Alexandria database", "space_group": "R-3m", "cell": {"a": 4.317, "c": 22.673}, "sites": [["Y", "6c", 0, 0, 0.4171], ["Zn", "6c", 0, 0, 0.1689], ["Te", "3a", 0, 0, 0]]}}, "values": {"formation_energy_eV_per_atom": -0.897, "energy_above_hull_meV_per_atom": 5, "cohesive_energy_eV_per_atom": 3.59, "band_gap_eV": 0.0, "states_at_fermi_level_per_eV_per_atom": 0.77, "unenhanced_sommerfeld_coefficient_mJ_per_K2_per_mol_of_atoms": 1.81, "density_g_per_cm3": 5.98, "volume_Å3_per_atom": 24.23, "magnetic_order": "none", "formation_energy_with_spin_orbit_eV_per_atom": -0.894, "band_gap_with_spin_orbit_eV": 0.0, "states_at_fermi_level_with_spin_orbit_per_eV_per_atom": 0.77, "dimensions_of_bonding": 3, "is_polar": false, "nearest_neighbours_Å": {"Zn–Zn": 2.45, "Y–Zn": 3.07, "Y–Te": 3.14}, "neighbours": {"Y": "6 Zn (3 at 3.07 and 3 at 3.16 Å) and 3 Te at 3.14 Å", "Zn": "3 Zn at 2.45 Å and 6 Y (3 at 3.07 and 3 at 3.16 Å)", "Te": "6 Y at 3.14 Å [TeY₆ octahedron, angles 85 to 95°]"}, "shortest_distances_of_other_pairs_Å": {"Y–Y": 3.84}, "lowest_mixture_of_other_formulas": [{"formula": "YZn2", "space_group": "Imma", "share_of_atoms": 0.562, "formation_energy_eV_per_atom": -0.453, "structure_is_by_analogy": true}, {"formula": "Y6ZnTe5", "space_group": "C2/m", "share_of_atoms": 0.3, "formation_energy_eV_per_atom": -1.398, "structure_is_from": "Alexandria"}, {"formula": "Y5Te6", "space_group": "C2/m", "share_of_atoms": 0.138, "formation_energy_eV_per_atom": -1.653, "structure_is_from": "Alexandria"}], "energy_above_that_mixture_meV_per_atom": 5}, "notes_on_the_results": {"notes": ["Through its 3 Te, Y shares edges with 3 Y, and corners with 9 Y (Y–Te–Y 85 to 180°). That count leaves out Zn.", "Another structure of this formula, one from OQMD in space group P-6m2, lies 5 meV per atom below the crystal, which counts as a tie, and has nearly the same volume.", "Weak moments appear on a coarse mesh of k-points, but not on the finest."]}, "run_times": {"relaxation_and_ground_state": ["The learned potential PET-MAD, first guess at the structure, which DFT may not use (5 atoms): 13 s on 4 vCPUs (AMD EPYC).", "r²SCAN single point, 11 runs: from 6 s (5 atoms, 338 k-points, light settings) to 23 s (5 atoms, 864 k-points, spin-polarised) on 4 vCPUs (AMD EPYC), summing to 2.2 min.", "r²SCAN single point, 2 runs (10 atoms, 196 k-points, spin-polarised, light settings): 9 to 12 s each on 16 vCPUs (AMD EPYC).", "r²SCAN relaxation, 2 runs (5 atoms): 8 s (864 k-points, 4 steps) and 11 s (392 k-points, spin-polarised, 6 steps) on 16 vCPUs (AMD EPYC).", "r²SCAN single point with band energies (5 atoms, 400 k-points, bands at 213 k-points): 12 s on 4 vCPUs (AMD EPYC).", "r²SCAN single point with density of states (5 atoms, 196 k-points, 1,568-point k-mesh for the density of states): 10 s on 4 vCPUs (AMD EPYC).", "r²SCAN+SOC single point with density of states (5 atoms, 196 k-points, 1,568-point k-mesh for the density of states): 17 s on 16 vCPUs (AMD EPYC).", "Together these used 26 vCPU-minutes."]}}